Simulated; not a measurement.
{"formula": "V4O7F5", "space_group": "P1", "property": "magnetic ordering temperature, exchange couplings and magnons", "method": {"name": "r²SCAN+U (U = 1 eV on V) fit to collinear orders' energies, with a classical Monte Carlo", "program": "The DFT code and UppASD 6.0.2", "known_error": "On oxides and fluorides with a U it was mostly too low, and came within a quarter of the measured ordering temperature for 7 of 9 in our first test but only 1 of 11 in a second, where it gave 0.1 to 2 times the measured one, and it was far too high for a ferromagnetic iodide."}, "notes": ["The couplings are from the energies of collinear orders, with the relaxed crystal held. 14 runs were made, in cells of up to 32 atoms. The k-meshes have 30 points.", "The Curie–Weiss temperature is much rougher than an ordering temperature, and can have the wrong sign where couplings compete.", "A coupling's neighbours are the number of such pairs that an atom of its first site has, on average.", "With the same couplings, quantum spins S would have mean-field and Curie–Weiss temperatures (S + 1)/S times as large as these classical ones.", "With a U the couplings and magnons may still be too strong. Classical spins order too low, which can hide that in the temperature.", "An element's sites are numbered as they come in the structure.", "The remaining notes are on the crystal's structure and ground state.", "r²SCAN+U can choose the wrong magnetic order, or give one to a crystal that really has none.", "A U can give moments to a compound with one d electron that really has none, as it does the metal SrVO₃, and VO₂, whose ions really pair."], "caution": "Some of these results are doubtful; see the notes after them.", "structure": {"cell": {"a": 5.171, "b": 5.237, "c": 8.94, "alpha": 73.81, "beta": 73.83, "gamma": 61.07}, "sites": [["V", "1a", 0, 0, 0], ["V", "1a", 0.1705, 0.2544, 0.2457], ["V", "1a", 0.4104, 0.4808, 0.5059], ["V", "1a", 0.7015, 0.6982, 0.7583], ["O", "1a", 0.0231, 0.578, 0.1436], ["O", "1a", 0.0482, 0.0552, 0.1835], ["O", "1a", 0.0695, 0.62, 0.6076], ["O", "1a", 0.358, 0.8264, 0.9271], ["O", "1a", 0.3758, 0.3618, 0.3641], ["O", "1a", 0.5649, 0.569, 0.6731], ["O", "1a", 0.9008, 0.3412, 0.9], ["F", "1a", 0.424, 0.8248, 0.3939], ["F", "1a", 0.5353, 0.1069, 0.6435], ["F", "1a", 0.5434, 0.1171, 0.1173], ["F", "1a", 0.8632, 0.8806, 0.8694], ["F", "1a", 0.8871, 0.3026, 0.4299]], "relaxed_in": "r²SCAN+U (U = 1 eV on V)", "starting_structure": "a calculated one from the Materials Project"}, "values": {"neel_temperature_K": null, "mean_field_temperature_K": 77, "curie_weiss_temperature_K": -72, "model_keeps_the_order": true, "magnon_bandwidth_meV": 41, "fastest_magnon_speed_km_per_s": 31, "mean_spins_with_what_they_induce_μB": {"V4": 1.0}, "chief_couplings": [{"pair": "V4–V4", "distance_Å": 5.17, "neighbours": 2, "spins": "parallel", "J_meV": 0.28}, {"pair": "V4–V4", "distance_Å": 5.24, "neighbours": 2, "spins": "opposed", "J_meV": 0.07}, {"pair": "V4–V4", "distance_Å": 5.29, "neighbours": 2, "spins": "opposed", "J_meV": -9.7}]}, "ground_state": {"method": "r²SCAN+U", "program": "dft", "energy_above_hull_meV_per_atom": 7, "magnetic_order": "antiferromagnetic"}, "notes_on_the_results": {"notes": ["They are fitted to E = −Σ J e·e over pairs of unit vectors, so a positive J favours parallel spins. There are 6 couplings, out to 9.0 Å, which take in those of longer bonds. Of the couplings, 3 are too small to tell from none, and taken as none. The fit has no separate term for one bond within that reach, at 8.96 Å, so its coupling is either missing or taken in by others. The fit misses the energies by 0.04 meV per spin, where those energies span 20 meV per spin.", "All of one atom's couplings add up to: V4 +19.9 meV. In such a sum each counts as positive where it favours this order. In the model, parallel spins lie 19 meV per spin above this order, with the structure held.", "In the model this order is stable against every small turn, so no spiral, canting or other order lies lower.", "In a classical Monte Carlo (UppASD) it orders at 10 K, against 77 K in mean field. Its couplings of over a twentieth of the strongest join the spins only into chains. The Monte Carlo's figure then rests on what little holds the order together, and on the shape of the sample that was simulated, so it isn't given as a value. Whether and where the real crystal orders would also depend on quantum fluctuations and on the anisotropy, which is left out.", "The magnons are from linear spin-wave theory without anisotropy. The long waves' speed in the slowest direction couldn't be settled."]}, "run_times": {"this_property": ["r²SCAN+U single point, 14 runs (32 atoms, 30 k-points, spin-polarised): 25 to 39 s each on 16 vCPUs, summing to 6.9 min.", "UppASD, classical Heisenberg Monte Carlo temperature scan with the model's ground state and spin waves (2 spins and 6 couplings per cell, supercells of some thousands of spins): 29 s on 16 vCPUs (AMD EPYC).", "Together these used 2.0 vCPU-hours."]}}